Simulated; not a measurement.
{"formula": "CaLaAgSe3", "space_group": "Cmcm", "property": "spin–orbit splittings at the band edges", "method": {"name": "r²SCAN with spin–orbit coupling", "program": "dft", "known_error": "In our tests on 11 semiconductors with no atom heavier than tellurium, r²SCAN's split-off energies were typically 5% under the measured ones (in Carrier and Wei, arXiv:cond-mat/0403409), while its gaps are usually too narrow, and its spin splittings have had only one test against measurement (Sakano et al., arXiv:1205.3005)."}, "notes": ["The bands, and so the gap, were made self-consistent with spin–orbit coupling, with no atom moved.", "The crystal has an inversion, which with time reversal keeps every level twofold, so no band's spins are split.", "Coordinates of k are in the reciprocal axes of the conventional cell.", "The remaining notes are on the crystal's structure and ground state.", "r²SCAN+rVV10 puts Cu's and Ag's filled d levels too high, so such a compound's gap is typically 0.6 to 1.1 eV too narrow, and can close."], "structure": {"cell": {"a": 4.165, "b": 13.494, "c": 11.115}, "sites": [["Ag", "4c", 0, 0.4792, 0.25], ["Ca", "4c", 0, 0.7593, 0.25], ["La", "4a", 0, 0, 0], ["Se", "4c", 0, 0.101, 0.25], ["Se", "8f", 0, 0.3515, 0.0736]], "relaxed_in": "r²SCAN+rVV10", "starting_structure": "a calculated one from the Alexandria database"}, "values": {"r²SCAN_gap_without_the_coupling_eV": 1.82, "r²SCAN_gap_with_the_coupling_eV": 1.78, "valence_top_at": "Γ", "conduction_bottom_at": "near k = (0, 0.83, 0)", "valence_split_off_energy_eV": 0.24, "valence_spin_splitting_meV": 0, "valence_spin_splitting_coefficient_α_eV_Å": 0, "conduction_spin_splitting_meV": 0, "conduction_spin_splitting_coefficient_α_eV_Å": 0}, "ground_state": {"method": "r²SCAN+rVV10", "program": "dft", "energy_above_hull_meV_per_atom": 83, "magnetic_order": "none"}, "notes_on_the_results": {"notes": ["Without the coupling, the valence edge at Γ has three levels within 168 meV. With it, the second pair of levels there lies 94 meV lower than the first, and the third 317 meV lower. That fits one threefold level which the crystal field has split, with a split-off energy of 245 meV, though the levels' orbitals weren't examined.", "Without the coupling, the conduction edge isn't a threefold level that lies clear of the other bands, so it gets no split-off energy."]}, "run_times": {"this_property": ["r²SCAN single point, 2 runs (12 atoms): 13 s (40 k-points) and 22 s (144 k-points) on 4 vCPUs (AMD EPYC).", "r²SCAN single point with band energies, 2 runs (12 atoms, 40 k-points): 16 s (bands at 16 k-points) and 27 s (bands at 52 k-points) on 4 vCPUs (AMD EPYC).", "r²SCAN+SOC single point with band energies (12 atoms, 40 k-points, with a search for the band edges over many further k-points): 33 s on 16 vCPUs (AMD EPYC).", "Together these used 14 vCPU-minutes."]}}